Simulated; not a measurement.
{"formula": "Pd2AuAl2", "space_group": "P4/mbm", "property": "relaxed structure and formation energy", "method": {"name": "r²SCAN", "program": "dft", "known_error": "On alloys and other crystals with few anions or none in our tests, it missed measured formation enthalpies by 0.05 eV per atom and volumes by 1.5% on average. Its competing phases and elements may have used any of our builds. Put on one zero, their energies agreed within 0.13 meV per atom in nine of ten, but about one magnetic run in fifty ended in another state."}, "notes": ["A learned potential took the relaxation's first steps, and DFT finished it. No distortion of lower symmetry was looked for, except any that an order of spins or orbitals brings, so the crystal may be unstable against one.", "The values with spin–orbit coupling rest on a further run, with no atom moved. All the others leave it out.", "The hull is built from a list of measured and predicted phases of these elements, in the same method. Most of those were relaxed by a learned potential and then loosely by DFT, which in a few left the potential's cell as it was.", "In our tests the cohesive energies of 22 transition metals missed by 0.4 eV per atom on average, and a compound carries its elements' errors in proportion.", "The states at the Fermi level are averaged over about 0.1 eV.", "The formation energy is relative to fcc Pd (ferromagnetic in r²SCAN, unlike the real metal; the moments lower that metal by about 10 meV per Pd atom), fcc Au and fcc Al.", "Our list of phases has no other structure of this formula, so none was compared."], "caution": "Some of these results are doubtful; see the notes after them.", "values": {"formation_energy_eV_per_atom": -0.67, "energy_above_hull_meV_per_atom": 74, "cohesive_energy_eV_per_atom": 4.43, "band_gap_eV": 0.0, "states_at_fermi_level_per_eV_per_atom": 0.29, "unenhanced_sommerfeld_coefficient_mJ_per_K2_per_mol_of_atoms": 0.68, "density_g_per_cm3": 10.11, "volume_Å3_per_atom": 15.24, "magnetic_order": "none", "formation_energy_with_spin_orbit_eV_per_atom": -0.669, "band_gap_with_spin_orbit_eV": 0.0, "states_at_fermi_level_with_spin_orbit_per_eV_per_atom": 0.3, "dimensions_of_bonding": 3, "is_polar": false, "nearest_neighbours_Å": {"Pd–Al": 2.54, "Pd–Au": 2.82}, "neighbours": {"Pd": "6 Al (2 at 2.54 and 4 at 2.60 Å), 2 Au at 2.82 Å and 3 Pd (1 at 2.85 and 2 at 2.87 Å)", "Au": "4 Pd at 2.82 Å, 2 Au at 2.87 Å and 8 Al at 3.09 Å", "Al": "6 Pd (2 at 2.54 and 4 at 2.60 Å), 2 Al at 2.87 Å and 4 Au at 3.09 Å"}, "lowest_mixture_of_other_formulas": [{"formula": "PdAuAl", "space_group": "P-62m", "share_of_atoms": 0.6, "formation_energy_eV_per_atom": -0.622, "structure_is_by_analogy": true}, {"formula": "PdAl", "space_group": "P2_13", "share_of_atoms": 0.4, "formation_energy_eV_per_atom": -0.926, "structure_is_from": "the Materials Project"}], "energy_above_that_mixture_meV_per_atom": 74}, "structure": {"cell": {"a": 7.287, "c": 2.87}, "sites": [["Pd", "4g", 0.1382, 0.6382, 0], ["Au", "2a", 0, 0, 0], ["Al", "4h", 0.3411, 0.8411, 0.5]], "relaxed_in": "r²SCAN", "before_relaxation": {"source": "a calculated one from the Alexandria database", "space_group": "P4/mbm", "cell": {"a": 7.354, "c": 2.891}, "sites": [["Pd", "4g", 0.1378, 0.6378, 0], ["Au", "2a", 0, 0, 0], ["Al", "4h", 0.3405, 0.8405, 0.5]]}}, "notes_on_the_results": {"notes": ["In a separate calculation of its elastic constants at 0 K, a strain lowered the structure's energy, so it came out mechanically unstable. These values are for it undistorted.", "No lower state came from starting with parallel spins."]}, "run_times": {"relaxation_and_ground_state": ["The learned potential PET-MAD, first guess at the structure, which DFT may not use (10 atoms): 11 s on 4 vCPUs (Intel Xeon).", "r²SCAN single point, 5 runs (10 atoms): from 6 s (72 k-points, spin-polarised) to 18 s (550 k-points) on 4 vCPUs (Intel Xeon), summing to 58 s.", "r²SCAN relaxation (10 atoms, 252 k-points, 5 steps): 18 s on 4 vCPUs (Intel Xeon).", "r²SCAN relaxation (10 atoms, 550 k-points, 7 steps): 9 s on 16 vCPUs (Intel Xeon).", "r²SCAN single point with band energies (10 atoms, 288 k-points, bands at 168 k-points): 6 s on 16 vCPUs (Intel Xeon).", "r²SCAN single point with density of states (10 atoms, 162 k-points, 1,296-point k-mesh for the density of states): 23 s on 4 vCPUs (Intel Xeon).", "r²SCAN+SOC single point with density of states (10 atoms, 162 k-points, 1,296-point k-mesh for the density of states): 28 s on 16 vCPUs (Intel Xeon).", "Together these used 19 vCPU-minutes."]}}